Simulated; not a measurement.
{"formula": "Mn2Ru(CN)6", "space_group": "P-31m", "property": "band gap and magnetic moments under pressure", "method": {"name": "r²SCAN, from cells of slightly less and more volume with the shape and atoms relaxed, at 0 K", "program": "dft", "known_error": "In our tests of r²SCAN on nine mostly stiff crystals without moments, the gap's dE/d ln V was on average 1.0 eV from the measured one and its dE/dP 7 meV per GPa, though a soft crystal's error per GPa can be many times that, and those tests say nothing of a magnet's slopes."}, "notes": ["The remaining notes are on the crystal's structure and ground state.", "r²SCAN can choose the wrong magnetic order, or give one to a crystal that really has none."], "caution": "The crystal's structure or ground state is in some doubt; see the notes after the results.", "values": {"gap_slope_with_pressure_meV_per_GPa": -52.8, "gap_slope_with_log_volume_eV": 3.47, "least_direct_gap_slope_with_log_volume_eV": 3.78, "log_moment_slope_with_log_volume": 0.14, "hydrostatic_bulk_modulus_GPa": 65.7}, "structure": {"cell": {"a": 6.022, "c": 6.742}, "sites": [["Mn", "2c", "1/3", "2/3", 0], ["Ru", "1b", 0, 0, 0.5], ["C", "6k", 0.2577, 0, 0.3133], ["N", "6k", 0.3885, 0, 0.1842]], "relaxed_in": "r²SCAN", "starting_structure": "a calculated one from the Open Quantum Materials Database"}, "ground_state": {"method": "r²SCAN", "program": "dft", "energy_above_hull_meV_per_atom": 149, "band_gap_eV": 3.1, "magnetic_order": "antiferromagnetic"}, "notes_on_the_results": {"notes": ["With 2% less and more volume (steps of 0.02 in ln V), and the shape and atoms relaxed, in the same magnetic order, the pressure changes by +1.36 and −1.27 GPa, which is a bulk modulus of 65.7 GPa. Each 1% of volume changes a by 0.51% and c by −0.02%.", "The r²SCAN gap changes by −73 meV when squeezed and by +66 meV when stretched, so dE/d ln V is 3.47 eV and dE/dP is −52.8 meV per GPa.", "The least direct gap changes by −79 meV when squeezed and by +73 meV when stretched, so its dE/d ln V is 3.78 eV and its dE/dP is −57.5 meV per GPa.", "The integral of the spin density's size, which is 0.64 μB per atom, changes by −0.29% when squeezed and by +0.27% when stretched, so d ln m/d ln V is 0.14.", "The remaining notes are on the crystal's structure and ground state.", "Without a U, the gap in r²SCAN of a compound with moments on an open d shell can be several times too narrow."]}, "run_times": {"this_property": ["r²SCAN relaxation in a fixed cell, 5 runs (30 atoms, 108 k-points, spin-polarised): from 16 s (1 step) to 37 s (5 steps) on 16 vCPUs (AMD EPYC), summing to 2.2 min.", "r²SCAN single point with band energies, 3 runs (30 atoms, 108 k-points, bands at 30 k-points, spin-polarised): 19 to 30 s each on 16 vCPUs (AMD EPYC), summing to 69 s.", "Together these used 53 vCPU-minutes."]}}